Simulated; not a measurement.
{"formula": "Mg2RuH4", "space_group": "Cmcm", "property": "Bader charges", "method": {"name": "r²SCAN, with Bader's analysis of the density", "program": "our DFT code", "known_error": "In our tests on over 100 crystals, our DFT code's and VASP's mean charges of an element differed by 0.01 e in the median, and by about 0.3 e at most, in perchlorates, where our DFT code's match a calculation with all the electrons."}, "notes": ["Sites are numbered by element in the order of the structure's list, and are given only where an element's atoms differ by 0.05 e or more.", "A Bader charge is not an oxidation state: in a salt it's usually smaller, and in an alloy it also counts how the atoms share the space.", "Our own script averages the atoms' charges, and gives any maximum of the density on a bond between two like atoms of a non-metal or metalloid to those atoms.", "The remaining notes are on the crystal's structure and ground state.", "The gap in r²SCAN is typically 20 to 30% too narrow, by our tests."], "values": {"mean_charges_e": {"Mg": 1.64, "Ru": -1.06, "H": -0.56}, "charges_of_unlike_sites_e": {"H1": -0.51, "H2": -0.61}, "mean_basin_volumes_Å3": {"Mg": 5.9, "Ru": 22.0, "H": 9.0}}, "structure": {"cell": {"a": 6.973, "b": 8.359, "c": 4.79}, "sites": [["Mg", "8g", 0.2095, 0.1413, 0.25], ["Ru", "4c", 0, 0.8677, 0.25], ["H", "8f", 0, 0.2785, 0.5155], ["H", "8g", 0.2405, 0.8875, 0.25]], "relaxed_in": "r²SCAN", "starting_structure": "a measured one, of the deuterated compound, from the Crystallography Open Database"}, "ground_state": {"method": "r²SCAN", "program": "our DFT code", "energy_above_hull_meV_per_atom": 0, "magnetic_order": "none"}, "run_times": {"this_property": ["Our DFT code, r²SCAN single point with Bader charges (14 atoms, 288 k-points): 21 s on 4 vCPUs (AMD EPYC)."]}}